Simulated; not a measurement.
{"material": "amorphous Co₇₅Ti₁₄B₁₁", "nominal_atomic_percent": {"B": 11.0, "Co": 75.0, "Ti": 14.0}, "how_its_cells_were_made": "The learned potential PET-OMat-S 1.0 cooled 4 melts of about 100 atoms (starting temperature 2600 to 2900 K) at 73 to 79 K/ps, with its pressure corrected to DFT's, to 45% of their starting temperature, and then to 300 K in a few ps. VASP, in r²SCAN at one k-point, with collinear spin from a ferromagnetic start, then relaxed each glass's atoms and volume at 0 K. So fast a quench leaves more disorder than a real glass has, and the composition may really crystallise or unmix.", "cell": "Number 2 of 4. One cell's values scatter about the glass's.", "atoms_in_the_cell": {"B": 11, "Co": 75, "Ti": 14}, "structure": {"method": "A learned potential's quench, relaxed in r²SCAN by VASP.", "cubic_cell_side_angstrom": 10.324, "positions_angstrom": {"B": [[9.59, 6.0, 6.46], [2.62, 0.53, 8.83], [7.93, 8.77, 6.41], [10.15, 8.14, 3.38], [3.77, 6.13, 1.38], [5.95, 6.14, 3.84], [0.29, 2.69, 8.6], [8.24, 4.97, 6.97], [1.06, 8.46, 4.63], [0.28, 5.57, 1.06], [7.43, 3.4, 4.5]], "Co": [[1.27, 9.3, 2.65], [4.23, 3.97, 8.66], [3.82, 8.21, 6.52], [5.33, 6.31, 7.18], [6.46, 2.98, 2.37], [0.35, 4.38, 9.73], [0.06, 6.61, 4.61], [9.97, 4.18, 7.41], [8.48, 3.55, 9.2], [9.21, 0.04, 6.74], [6.91, 7.34, 2.43], [7.53, 0.81, 2.65], [2.91, 7.92, 0.79], [6.9, 9.57, 0.79], [8.0, 9.05, 8.48], [5.27, 7.87, 0.8], [3.16, 8.51, 4.35], [1.95, 4.02, 7.97], [0.08, 4.76, 3.12], [9.31, 6.65, 2.21], [1.37, 9.75, 6.47], [3.54, 4.05, 6.18], [2.2, 1.52, 2.03], [6.31, 1.66, 4.58], [1.33, 3.68, 1.57], [0.86, 6.27, 7.97], [10.17, 8.81, 8.8], [5.81, 7.75, 5.0], [8.66, 1.62, 4.83], [4.45, 7.99, 8.87], [2.1, 2.41, 9.82], [5.43, 1.19, 0.96], [8.7, 1.26, 8.68], [9.95, 9.92, 4.54], [3.94, 6.13, 5.11], [8.42, 7.87, 0.39], [4.46, 1.5, 3.12], [0.68, 0.7, 8.47], [9.12, 4.35, 5.08], [0.51, 2.55, 3.95], [8.64, 9.06, 2.49], [7.54, 9.79, 4.76], [7.8, 1.86, 0.58], [6.69, 4.82, 8.32], [4.38, 7.26, 2.95], [2.69, 3.02, 4.0], [6.0, 8.71, 7.16], [4.85, 10.0, 5.25], [2.6, 1.9, 7.29], [6.2, 3.73, 0.18], [6.49, 2.26, 8.79], [7.26, 5.8, 0.54], [4.84, 5.81, 9.91], [4.13, 1.81, 5.58], [5.47, 5.31, 2.0], [1.83, 7.24, 6.05], [7.67, 6.9, 7.04], [7.58, 5.05, 3.16], [3.18, 6.02, 7.63], [8.93, 4.33, 1.06], [7.87, 2.96, 6.67], [6.66, 5.1, 5.59], [3.91, 9.93, 10.14], [0.55, 7.59, 0.35], [6.02, 10.2, 9.08], [10.18, 2.11, 0.27], [4.3, 1.75, 9.25], [4.08, 10.31, 7.53], [8.76, 2.98, 2.88], [3.1, 5.01, 2.99], [9.88, 8.03, 6.59], [3.57, 9.76, 2.12], [9.17, 10.13, 0.23], [6.62, 7.34, 9.19], [5.57, 3.16, 6.83]], "Ti": [[2.17, 8.44, 8.5], [2.28, 5.65, 10.03], [6.74, 0.67, 6.82], [8.18, 7.11, 4.59], [5.77, 9.48, 3.03], [5.11, 3.93, 4.12], [10.05, 0.92, 2.44], [0.29, 2.06, 6.32], [3.9, 3.46, 1.17], [2.22, 0.47, 4.42], [1.68, 6.81, 2.67], [1.44, 10.14, 0.36], [9.04, 6.19, 8.95], [1.32, 4.81, 5.51]]}}, "density": {"method": "The volume that VASP's r²SCAN gave after the learned potential's quench.", "known_error": "Against 31 measured amorphous metals it was 3% high on average, and its root-mean-square error in a change was 9%.", "g_per_cm3": 7.86}}